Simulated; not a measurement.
{"formula": "GaVMo3S8", "space_group": "R3m", "property": "lattice thermal conductivity", "of": {"temperature_K": 300}, "method": {"name": "harmonic phonons by finite displacements in r²SCAN", "program": "Our DFT code for the forces and phonopy 4.13 for the interpolation, with our own scripts for the force constants and sums", "known_error": "In our tests of r²SCAN, 11 of 136 crystals with a measured structure had an imaginary mode, and in 7 crystals whose lowest mode was at 20i to 73i cm⁻¹, VASP's lay within 9 cm⁻¹ of it."}, "notes": ["Wavevectors q are in the reciprocal axes of the conventional cell.", "The remaining notes are on the crystal's structure and ground state.", "r²SCAN can choose the wrong magnetic order, or give one to a crystal that really has none."], "caution": "Some of these results are doubtful; see the notes after them.", "values": {"conductivity_W_per_m_K": null}, "structure": {"cell": {"a": 6.852, "c": 17.199}, "sites": [["Ga", "3a", 0, 0, 0], ["V", "3a", 0, 0, 0.3902], ["Mo", "9b", 0.1999, 0.8001, 0.2001], ["S", "3a", 0, 0, 0.1337], ["S", "3a", 0, 0, 0.6328], ["S", "9b", 0.1731, 0.8269, 0.4506], ["S", "9b", 0.1797, 0.8203, 0.9525]], "relaxed_in": "r²SCAN", "starting_structure": "a calculated one from the Alexandria database"}, "ground_state": {"method": "r²SCAN", "program": "our DFT code", "energy_above_hull_meV_per_atom": 24, "magnetic_order": "ferromagnetic"}, "notes_on_the_results": {"notes": ["Those differ slightly, which adds to the error of any difference between the runs, and can by itself fail a check.", "No conductivity was calculated, since the Boltzmann equation needs every phonon to be real.", "There are imaginary modes at 1 of the 4 wavevectors that were calculated. The lowest calculated mode is 37i cm⁻¹ at q = (0, 1/2, 1). It has 36% of its kinetic energy on Mo, 31% on V and 31% on S, and moves the atoms mostly perpendicular to c. V moves furthest. So the crystal would distort at 0 K, unless zero-point motion prevents it. Heat can make such a structure stable, which harmonic phonons can't show.", "The remaining notes are on the crystal's structure and ground state.", "Without a U, the gap in r²SCAN of a compound with moments on an open d shell can be several times too narrow."]}, "run_times": {"this_property": ["Our DFT code, r²SCAN single point (13 atoms, 6×6×6 k-mesh, spin-polarised): 48 s on 4 vCPUs (AMD EPYC).", "Our DFT code, r²SCAN single point, 76 runs (spin-polarised): from 25 s (13 atoms, 6×6×6 k-mesh) to 92 s (26 atoms, 108 k-points) on 16 vCPUs (AMD EPYC), summing to 87 min.", "Our DFT code, PBEsol+U single point, 3 runs (13 atoms, spin-polarised): from 9 s (3×3×3 k-mesh, light settings) to 39 s (6×6×6 k-mesh) on 4 vCPUs (AMD EPYC), summing to 66 s.", "Our DFT code, PBEsol+U search for the lowest filling of the orbitals, 2 runs (13 atoms, 16 k-points, spin-polarised, light settings): 8 s to 3.1 min each on 4 vCPUs (AMD EPYC).", "Our DFT code, PBEsol+U relaxation (13 atoms, 50 k-points, spin-polarised, 9 steps): 38 s on 4 vCPUs (AMD EPYC).", "Our DFT code, PBEsol+U relaxation (13 atoms, 108 k-points, spin-polarised, 2 steps): 11 s on 16 vCPUs (AMD EPYC).", "Our DFT code, PBEsol+U single point (13 atoms, 3×3×3 k-mesh, spin-polarised, light settings): 9 s on 4 vCPUs (AMD EPYC).", "Our DFT code, PBEsol+U single point with band energies (13 atoms, 6×6×6 k-mesh, bands at 67 k-points, spin-polarised): 18 s on 16 vCPUs (AMD EPYC).", "Our DFT code, PBEsol+U single point with band energies (13 atoms, 6×6×6 k-mesh, bands at 19 k-points, spin-polarised): 29 s on 4 vCPUs (AMD EPYC).", "Our DFT code, PBEsol+U DFPT permittivity and Born charges with their ground state (13 atoms, 100 k-points, 144-point k-mesh for the field's response in a reduced basis, 720-point k-mesh for the sum of the electric susceptibility, spin-polarised): 5.3 min on 16 vCPUs (AMD EPYC).", "phonopy, phonon spectrum and thermal properties from given force constants (13 atoms): 4 s on 4 vCPUs (AMD EPYC).", "phonopy, phonon density of states from given force constants (13 atoms): 3 s on 4 vCPUs (AMD EPYC).", "Together these used 25 vCPU-hours."]}}